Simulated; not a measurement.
{"formula": "TmAgTe2", "space_group": "P-42_1m", "property": "Seebeck coefficient against doping and temperature", "of": {"carriers": "holes"}, "method": {"name": "Boltzmann equation at a constant relaxation time, on r²SCAN's bands with spin–orbit coupling and without rVV10", "program": "VASP 6.6.1 and BoltzTraP2 26.3.1", "known_error": "In our only tests with gaps over 1 eV in r²SCAN, on three oxides and TiCoSb, whose gaps reach 2.2 eV, it fell short of all 14 measured coefficients, typically by a third."}, "notes": ["The bands are VASP's, with its own PAW files, since our DFT code can't give spin–orbit coupling with the PAW files that we made to hold 4f in the core. So their gap without the coupling can differ from the ground state's.", "BoltzTraP2 interpolated the bands from 180 k-points that symmetry leaves distinct, and misses further points near the edges by about 2 meV.", "Each mass is that of one parabolic band with as many holes and the same conductivity or Seebeck coefficient. Those are of the holes alone, and count the undoped crystal's own among them.", "The values without an axis are for grains of all orientations side by side.", "While one sign of carrier conducts, the coefficient depends on how the relaxation time changes with energy, and not on its length. The second set of values has scattering in proportion to the density of states, which in doped crystals missed measurements by more, nearly always falling short, and sometimes had the wrong sign.", "Doping only moves the Fermi level in the static crystal's bands, which is crude at 10²¹ per cm³. Phonon drag and polarons are left out, and whether the crystal can be so doped or so heated isn't calculated.", "The remaining notes are on the crystal's structure and ground state.", "Tm is calculated as trivalent, with its 4f electrons held in the core, so their moment and levels are left out. Its PAW file is pslibrary's, regenerated with an added f projector that was set by agreement with VASP.", "Tm's empty 4f level may really lie below the conduction band, and narrow the gap.", "r²SCAN+rVV10 puts Cu's and Ag's filled d levels too high, so such a compound's gap is typically 0.6 to 1.1 eV too narrow, and can close.", "The ground state's values with spin–orbit coupling are our DFT code's without it, plus the changes that VASP finds in r²SCAN, since our DFT code can't add it with our PAW files that hold 4f electrons in the core."], "caution": "Some of these results are doubtful; see the notes after them.", "structure": {"cell": {"a": 7.041, "c": 4.57}, "sites": [["Ag", "2a", 0, 0, 0], ["Tm", "2c", 0, 0.5, 0.1973], ["Te", "4e", 0.2023, 0.7023, 0.7096]], "relaxed_in": "r²SCAN+rVV10", "starting_structure": "a calculated one from the Materials Project"}, "values": {"net_doping_per_cm3": [1e+18, 1e+19, 1e+20, 1e+21], "seebeck_coefficient_microvolt_per_K": {"300 K": [393, 219, 96, 34], "600 K": [532, 339, 172, 71], "900 K": [580, 414, 233, 107]}, "seebeck_coefficient_with_scattering_by_density_of_states_microvolt_per_K": {"300 K": [280, 112, 45, -4], "600 K": [416, 228, 91, 2], "900 K": [484, 303, 135, 17]}, "seebeck_coefficient_by_axis_microvolt_per_K": {"a": {"300 K": [385, 213, 95, 34], "600 K": [528, 336, 171, 71], "900 K": [592, 413, 232, 106]}, "c": {"300 K": [414, 235, 98, 32], "600 K": [541, 346, 173, 70], "900 K": [554, 417, 233, 107]}}, "conductivity_over_relaxation_time_1e18_per_ohm_m_s": {"300 K": [0.076, 0.71, 5.8, 43], "600 K": [0.061, 0.6, 5.5, 42], "900 K": [0.056, 0.53, 5.0, 39]}, "conductivity_over_relaxation_time_by_axis_1e18_per_ohm_m_s": {"a": {"300 K": [0.083, 0.75, 5.9, 44], "600 K": [0.063, 0.62, 5.6, 43], "900 K": [0.057, 0.54, 5.1, 40]}, "c": {"300 K": [0.063, 0.62, 5.7, 41], "600 K": [0.057, 0.56, 5.3, 40], "900 K": [0.054, 0.51, 4.9, 37]}}, "undoped_seebeck_coefficient_microvolt_per_K": {"600 K": 141, "900 K": 67}, "undoped_seebeck_coefficient_with_scattering_by_density_of_states_microvolt_per_K": {"600 K": 528, "900 K": 306}, "undoped_seebeck_coefficient_by_axis_microvolt_per_K": {"a": {"600 K": 454, "900 K": 296}, "c": {"600 K": -245, "900 K": -204}}, "undoped_conductivity_over_relaxation_time_1e18_per_ohm_m_s": {"600 K": 0.00029, "900 K": 0.015}, "undoped_conductivity_over_relaxation_time_by_axis_1e18_per_ohm_m_s": {"a": {"600 K": 0.00024, "900 K": 0.012}, "c": {"600 K": 0.00039, "900 K": 0.021}}, "undoped_carriers_of_each_sign_per_cm3": {"600 K": 2700000000000000.0, "900 K": 1.6e+17}, "fermi_level_below_the_valence_band_top_eV": {"300 K": [-0.04, 0.03, 0.13, 0.4], "600 K": [-0.17, -0.04, 0.11, 0.38], "900 K": [-0.32, -0.14, 0.06, 0.35]}, "conductivity_mass_in_electron_masses": {"300 K": [0.37, 0.4, 0.48, 0.65], "600 K": [0.46, 0.47, 0.51, 0.68], "900 K": [0.53, 0.53, 0.56, 0.72]}, "seebeck_mass_in_electron_masses": {"300 K": [0.46, 0.53, 0.74, 1.1], "600 K": [0.68, 0.69, 0.81, 1.2], "900 K": [0.83, 0.84, 0.91, 1.3]}, "highest_power_factor_over_relaxation_time_1e10_W_per_m_K2_s": {"300 K": 5.5, "600 K": 21, "900 K": 44}, "doping_at_that_power_factor_per_cm3": {"300 K": 3e+20, "600 K": 1e+21, "900 K": 1e+21}, "seebeck_coefficient_at_that_power_factor_microvolt_per_K": {"300 K": 61, "600 K": 71, "900 K": 107}, "with_a_coefficient_of_at_least_100_microvolt_per_K": {"highest_power_factor_over_relaxation_time_1e10_W_per_m_K2_s": {"300 K": 5.3, "600 K": 19}, "doping_at_that_power_factor_per_cm3": {"300 K": 9e+19, "600 K": 4e+20}, "seebeck_coefficient_at_that_power_factor_microvolt_per_K": {"300 K": 101, "600 K": 101}}, "gap_of_these_bands_eV": 1.0}, "ground_state": {"method": "r²SCAN+rVV10", "program": "our DFT code", "energy_above_hull_meV_per_atom": 0, "magnetic_order_without_4f_moments": "none"}, "notes_on_the_results": {"notes": ["The undoped crystal's own electrons and holes change the coefficient by 10 μV/K or more up to 10¹⁸ per cm³ at 900 K, and the second set's often at heavier doping and lower temperature too. Those values hang on the gap, and on giving electrons and holes the same relaxation time. r²SCAN usually makes a gap too narrow. In our DFT code and without spin–orbit coupling, HSE06 gives these bands a gap of 1.40 eV.", "The bands have a gap of 1.00 eV, against a gap of 1.06 eV without spin–orbit coupling. The 4f electrons of Tm are held in the core. That leaves out their moments, which would scatter the carriers, and their levels, which may lie in the gap and trap them.", "Within 0.3 eV of their top, the valence bands have maxima at Γ (one valley), at Γ (one valley, 0.05 eV lower) and at a point near k = (0.03, 0.03, 0) (one valley, in one spin–orbit branch, 0.20 eV lower). Here k is in the reciprocal axes of the conventional cell. Valleys with a barrier of under 15 meV between them count as one. Where the coupling parts the spins, a valley that is named for a point may lie beside it.", "The undoped values hang on the gap, and the coefficient above all on the assumption that electrons and holes have the same relaxation time. At 600 K they hold only for a perfect crystal, since a real one's defects can outnumber so few carriers. At 300 K the gap is too wide for the sums to give them.", "The highest power factor is sought among the dopings of 10¹⁷ to 10²¹ per cm³ that give the coefficient the carriers' own sign, and leave the Fermi level within 0.5 eV of the gap. At 600 and 900 K it is still rising at one of those limits. At 300 and 600 K its coefficient is under 100 μV/K in size, so the carriers' own conduction of heat would leave a poor thermoelectric."]}, "run_times": {"this_property": ["VASP, r²SCAN single point, 2 runs (8 atoms): 57 s (24 k-points, light settings) and 1.9 min (90 k-points) on 4 vCPUs (AMD EPYC).", "VASP, r²SCAN single point with band energies (8 atoms, 48 k-points, bands at 77 k-points): 6.0 min on 4 vCPUs (AMD EPYC).", "VASP, r²SCAN+SOC single point with band energies, 4 runs (8 atoms, 48 k-points): from 4.7 min (bands at 13 k-points) to 15 min (bands at 87 k-points) on 16 vCPUs (AMD EPYC), summing to 42 min.", "BoltzTraP2, band interpolation and Boltzmann transport (8 atoms, 18 bands, 180 irreducible k-points): 8 s on 4 vCPUs (AMD EPYC).", "BoltzTraP2, band interpolation and search for valleys (8 atoms, 18 bands, 180 irreducible k-points): 6 s on 4 vCPUs (AMD EPYC).", "Together these used 12 vCPU-hours."]}}